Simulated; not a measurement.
{"guest": "O", "face": "RuAl(100)", "about": "O on the face and between the atoms under it. That bears on whether it gathers at the face of a growing film of RuAl, or is buried in it. The face was cut from the crystal with a = 2.99 Å, with Al outermost.", "coverage": "4 O atoms in the cell, or 5.6 on each nm². One goes under the face while the others stay on their sites.", "method": "Plane-wave PAW DFT in VASP 6.6.1, with its usual datasets at 450 eV. rev-vdW-DF2 made the structures, from the proposals of the learned potential PET-MAD. RPBE, BEEF-vdW and r²SCAN+rVV10 are single points on those, with all lengths scaled to each one's own lattice. The face is an ideal one, in a small cell with no other defect, and energies are electronic unless they say otherwise. The slab is Al40Ru32, 11.8 Å thick with its lowest 24 atoms held, in a cell of 0.72 nm² by 25.5 Å. Its k-mesh is 3×3 for structures and 4×4 shifted for energies, which are extrapolated from a Gaussian smearing of 0.2 eV, and have a dipole correction. The slab's runs have no spin, and each state was tested for a magnet from one start in rev-vdW-DF2. Against rev-vdW-DF2's, lengths are +1.0% in RPBE, +0.6% in BEEF-vdW, -0.4% in r²SCAN+rVV10. A depth is measured from the surface that a ball of radius 4 Å traces as it rolls over the film's nuclei. An atom is on the face where that is negative, shallow down to 2.15 Å, and deep from there to 4.3 Å.", "search": "PET-MAD relaxed 64 layers on the lone atom's sites, and DFT 3 of them. The layer is the lowest whose atoms all stay apart and on the face. It was then lowered by 3 moves of a single atom each to a better site on the face. The atom that goes under is PET-MAD's most weakly bound, among those whose removal moves no other by over 0.9 Å, if there are any. PET-MAD relaxed 475 starts of that atom, on the face and under it, and found 46 minima that leave the other atoms on their sites. DFT relaxed the lowest few of each zone, and also started in up to three shallow holes where PET-MAD has no minimum. A zone's state is the lowest that ended there. Any structure in which whole planes of the film had slid was set aside, even if lower, since these values are for the unfaulted film. PET-MAD then tried 96 bands between near minima, and 48 pushes of the atom. A top is the highest saddle that DFT converged on the lowest route that was found between two states, and was followed down on both sides. A route may begin at any site on the face whose depth is less than −0.8 Å, since moves along the face are taken to be easier. A lower state or route may exist, and a hop this near the face needn't have the bulk's barrier.", "known_errors": ["Our check against measurements, mostly quoted ones, had only lone atoms in pure metals, with no halogen and only two on a lattice site. It added the interstitials' zero-point energies. For the deepest H's energy against the enthalpy of solution in the bulk, in 14 cases (H), rev-vdW-DF2 was off by a mean 0.11 eV (24% of their mean size), and by 21% in the changes between them, which met our mark. The first figure is 42% in RPBE, 52% in BEEF-vdW and 23% in r²SCAN+rVV10. For the face's state against the deepest, beside the enthalpy of segregation, in 15 cases (C, S, Si and H), rev-vdW-DF2 was off by a mean 0.29 eV (23% of their mean size), and by 56% in the changes between them, which missed our mark. The first figure is 25% in RPBE, 25% in BEEF-vdW and 30% in r²SCAN+rVV10. Those on a lattice site were off by 0.70 eV (50%) and 0.75 eV (79%), against measurements that we had marked beforehand as weak.", "For the barriers against measured ones, most of which are of diffusion in the bulk and were set beside the inner hop's, in 15 cases (C, H, N and O), rev-vdW-DF2 was off by a mean 0.24 eV (18% of their mean size), and by 34% in the changes between them, which missed our mark. The first figure is 17% in RPBE, 19% in BEEF-vdW and 19% in r²SCAN+rVV10.", "In random samples, the differences between a case's states and tops moved by a mean 0.01 eV (1% of their mean size) and at most 0.10 eV, in 174 cases, with two more k-points each way in rev-vdW-DF2. Lone atoms' formation energies then moved by a mean 0.01 eV (1% of their mean size) and at most 0.14 eV, in 171 cases. The Bader charges' grid wasn't tested.", "Our DFT code, a second code with its own datasets, differed on the energies between states and tops by a mean 0.02 eV (1% of their mean size) and at most 0.14 eV, in 122 cases, and in r²SCAN+rVV10 by a mean 0.02 eV (1% of their mean size) and at most 0.15 eV, in 122 cases. It didn't repeat the formation energies.", "On lattice sites, a larger slab moved those differences in rev-vdW-DF2 by a mean 0.11 eV (13% of their mean size) and at most 0.53 eV, in 18 cases, and the formation energies by a mean 0.09 eV (5% of their mean size) and at most 0.59 eV, in 20 cases.", "Between the atoms, a larger slab moved those differences in rev-vdW-DF2 by a mean 0.08 eV (4% of their mean size) and at most 0.37 eV, in 9 cases, and the formation energies by a mean 0.05 eV (4% of their mean size) and at most 0.20 eV, in 9 cases.", "With three times the starts, on the same potential, 1 of 119 states and 1 of 15 tops were new or over 0.05 eV lower."], "states": {"on the face": {"mean_formation_energy_eV": {"from": "H2O less H2, in the gas", "rev-vdW-DF2": -1.17, "RPBE": -0.75, "BEEF-vdW": -1.11, "r²SCAN+rVV10": -1.16, "range": "0.42 eV, 40% of their mean size", "signs": "agree"}, "in_rev-vdW-DF2": {"depth_Å": -1.29, "height_over_the_clean_face's_outermost_atoms_Å": 0.98, "nearest_neighbours_Å": {"Al": [1.79, 1.79]}, "nearest_other_guest_Å": 2.99, "bader_charge_e": -1.48, "largest_move_of_a_film_atom_Å": 0.17, "strain_energy_of_the_film_without_its_guests_on_the_structures_mesh_eV": 1.0, "wavenumbers_cm-1": "193 457 556", "it_and_its_neighbours_Å": "O 0.00 0.00 0.98; Al -0.64 1.43 0.11; Al 1.43 -0.64 0.11; O -2.12 -2.12 0.98; O 4.23 4.23 0.98; O 2.12 2.11 0.98"}}, "shallow": {"energy_over_that_on_the_face_eV": {"rev-vdW-DF2": 2.86, "RPBE": 2.92, "BEEF-vdW": 3.01, "r²SCAN+rVV10": 3.13, "range": "0.27 eV, 9% of their mean size", "signs": "agree"}, "in_rev-vdW-DF2": {"depth_Å": 0.74, "height_over_the_clean_face's_outermost_atoms_Å": -0.58, "nearest_neighbours_Å": {"Al": [1.82, 1.82], "Ru": [1.96, 2.01]}, "nearest_other_guest_Å": 2.33, "bader_charge_e": -1.36, "largest_move_of_a_film_atom_Å": 0.59, "strain_energy_of_the_film_without_its_guests_on_the_structures_mesh_eV": 3.69, "wavenumbers_cm-1": "524 549 679", "it_and_its_neighbours_Å": "O 0.00 0.00 -0.58; Al -1.10 0.87 0.58; Al 0.87 -1.10 0.58; Ru 1.14 1.14 -1.68; Ru -1.22 -1.22 -1.60; O 1.98 1.98 1.27; O -0.24 -0.24 1.73; O -2.47 -2.47 1.16"}}, "deep": {"energy_over_that_on_the_face_eV": {"rev-vdW-DF2": 2.7, "RPBE": 2.74, "BEEF-vdW": 2.76, "r²SCAN+rVV10": 2.83, "range": "0.13 eV, 5% of their mean size", "signs": "agree"}, "in_rev-vdW-DF2": {"depth_Å": 2.33, "height_over_the_clean_face's_outermost_atoms_Å": -2.61, "nearest_neighbours_Å": {"Al": [1.8, 1.8], "Ru": [2.22, 2.22]}, "nearest_other_guest_Å": 4.95, "bader_charge_e": -1.4, "largest_move_of_a_film_atom_Å": 0.3, "strain_energy_of_the_film_without_its_guests_on_the_structures_mesh_eV": 2.43, "wavenumbers_cm-1": "280 282 674", "it_and_its_neighbours_Å": "O 0.00 0.00 -2.61; Al 1.26 -1.26 -2.83; Al -1.26 1.27 -2.84; Ru -1.05 -1.12 -1.01; Ru 1.12 1.06 -1.01; O -4.16 0.07 1.37; O 2.14 -2.18 1.28; O -0.10 4.13 1.36"}}}, "barriers": {"rates": "By transition-state theory for one atom, at kT/h over the highest in free energy of the top and the two states, with no tunnelling or count of equivalent paths. Only that atom vibrates, harmonically and as in rev-vdW-DF2, with modes under 50 cm⁻¹ raised to that. At a top it has the two modes across its own motion.", "°C": [200, 300, 400], "from the face to the shallow state": {"route": "PET-MAD's route has 3 saddles, of which DFT tried the highest 1. DFT tried the tops of 2 routes.", "inward": {"barrier_eV": {"rev-vdW-DF2": 3.05, "RPBE": 3.19, "BEEF-vdW": 3.23, "r²SCAN+rVV10": 3.4, "range": "0.35 eV, 11% of their mean size"}, "rev-vdW-DF2_zero_point_change_to_the_top_eV": 0.01, "rev-vdW-DF2_prefactor_at_300_°C_per_s": "3.7e+12", "log10_rate_constant_per_s": {"rev-vdW-DF2": [-20.0, -14.3, -10.3], "RPBE": [-21.5, -15.6, -11.4], "BEEF-vdW": [-21.9, -15.9, -11.7], "r²SCAN+rVV10": [-23.7, -17.3, -12.9], "range": [3.7, 3.0, 2.6]}}, "outward": {"no_single_barrier_or_rate": "On PET-MAD the route passes a minimum 3.3 eV under this state, at a depth of -1.2 Å, from which it has to climb 0.6 eV. If it is that deep, it would hold the atom, and the top's height wouldn't give the time that this way takes.", "top_over_this_state_eV": {"rev-vdW-DF2": 0.19, "RPBE": 0.27, "BEEF-vdW": 0.22, "r²SCAN+rVV10": 0.27, "range": "0.08 eV, 34% of their mean size"}}, "top_in_rev-vdW-DF2": {"depth_Å": 0.35, "height_over_the_clean_face's_outermost_atoms_Å": -0.32, "nearest_neighbours_Å": {"Al": [1.78, 1.82], "Ru": [1.95, 2.16]}, "nearest_other_guest_Å": 2.36, "bader_charge_e": -1.37, "largest_move_of_a_film_atom_Å": 0.98, "strain_energy_of_the_film_without_its_guests_on_the_structures_mesh_eV": 3.84, "wavenumbers_cm-1": "562 728", "it_and_its_neighbours_Å": "O 0.00 0.00 -0.32; Al -1.42 0.23 0.73; Al 0.80 -1.45 0.43; Ru 1.01 0.99 -1.66; Ru -1.27 -1.30 -1.48; O 1.72 1.71 1.29; O -0.64 -1.25 1.57; O -2.92 -2.96 0.99"}, "minima_on_its_two_sides_in_rev-vdW-DF2": {"outer": {"is": "with a further guest on another site", "depth_Å": -1.12, "eV_against_the_top_on_the_structures_mesh": -2.68}, "inner": {"is": "shallow", "depth_Å": 0.75, "eV_against_the_top_on_the_structures_mesh": -0.2}}}, "from the shallow state to the deep state": {"route": "PET-MAD's route has 9 saddles, of which DFT tried the highest 2. DFT tried the tops of 3 routes.", "inward": {"no_single_barrier_or_rate": "In rev-vdW-DF2 on the structures' mesh, the route passes a minimum 0.24 eV under this state, at a depth of 1.5 Å, from which it has to climb 1.42 eV. That minimum would hold the atom, and the top's height wouldn't give the time that this way takes.", "top_over_this_state_eV": {"rev-vdW-DF2": 1.18, "RPBE": 1.14, "BEEF-vdW": 1.13, "r²SCAN+rVV10": 1.23, "range": "0.10 eV, 9% of their mean size"}}, "outward": {"no_single_barrier_or_rate": "On PET-MAD the route passes a minimum 2.6 eV under this state, at a depth of -1.2 Å, from which it has to climb 3.5 eV. If it is that deep, it would hold the atom, and the top's height wouldn't give the time that this way takes.", "top_over_this_state_eV": {"rev-vdW-DF2": 1.34, "RPBE": 1.32, "BEEF-vdW": 1.37, "r²SCAN+rVV10": 1.52, "range": "0.20 eV, 14% of their mean size"}}, "top_in_rev-vdW-DF2": {"depth_Å": 1.75, "height_over_the_clean_face's_outermost_atoms_Å": -1.57, "nearest_neighbours_Å": {"Al": [1.78], "Ru": [1.93, 2.1, 2.1]}, "nearest_other_guest_Å": 4.08, "bader_charge_e": -1.17, "largest_move_of_a_film_atom_Å": 1.25, "strain_energy_of_the_film_without_its_guests_on_the_structures_mesh_eV": 4.54, "wavenumbers_cm-1": "394 663", "it_and_its_neighbours_Å": "O 0.00 0.00 -1.57; Al 0.00 -0.84 -3.14; Ru 0.00 1.16 -0.02; Ru 1.95 -0.70 -1.22; Ru -1.95 -0.70 -1.22; O 4.23 0.79 1.10; O 1.47 -2.06 1.62; O -1.47 -2.06 1.62"}, "minima_on_its_two_sides_in_rev-vdW-DF2": {"outer": {"is": "with a further guest on another site", "depth_Å": 1.49, "eV_against_the_top_on_the_structures_mesh": -1.27}, "inner": {"is": "with a further guest on another site", "depth_Å": 2.1, "eV_against_the_top_on_the_structures_mesh": -1.0}}}}, "doubts": ["Some of these results are doubtful; see the notes after them."], "notes_on_the_results": {"doubts": ["The shallow state isn't the lowest that was found. A structure with a further guest on another site lies 0.08 eV lower, in rev-vdW-DF2 on the structures' mesh, and such structures weren't sought for themselves.", "The top before the shallow state is mainly a motion of other atoms than the one that goes in, so its prefactors are rough.", "The top before the deep state has a minimum on its outer side that lies 0.08 eV under that side's state, so the barrier from there is that much higher."]}, "run_times": ["rev-vdW-DF2 single points on a crystal at several volumes in VASP (2 atoms): 379 s on 16 vCPUs (AMD EPYC).", "RPBE single points on a crystal at several volumes in VASP (2 atoms): 29 s on 16 vCPUs (AMD EPYC).", "BEEF-vdW single points on a crystal at several volumes in VASP (2 atoms): 378 s on 16 vCPUs (AMD EPYC).", "r²SCAN+rVV10 single points on a crystal at several volumes in VASP (2 atoms): 96 s on 16 vCPUs (AMD EPYC).", "a search with the learned potential PET-MAD, 15 runs (72 to 76 atoms): 17 to 6,048 s each on 16 vCPUs (AMD EPYC, Intel Xeon).", "rev-vdW-DF2 relaxation of a slab in VASP, with the learned potential PET-MAD choosing the steps, 28 runs (72 to 76 atoms): 518 to 2,710 s each on 16 vCPUs (AMD EPYC, Intel Xeon).", "rev-vdW-DF2 single point on a slab in VASP, with Bader's charges by critic2, 10 runs (72 to 76 atoms): 547 to 1,354 s each on 16 vCPUs (AMD EPYC, Intel Xeon).", "RPBE, BEEF-vdW and r²SCAN+rVV10 single points on a slab in VASP, 6 runs (72 to 76 atoms): 2,734 to 6,836 s each on 16 vCPUs (AMD EPYC, Intel Xeon).", "rev-vdW-DF2 test for spin in VASP (72 atoms): 2,073 s on 16 vCPUs (AMD EPYC).", "rev-vdW-DF2 test for spin, force constants of a guest, and single point without it in VASP, 5 runs (76 atoms): 2,028 to 3,550 s each on 16 vCPUs (AMD EPYC, Intel Xeon).", "rev-vdW-DF2 search for a saddle in VASP, with the learned potential PET-MAD choosing the steps, 8 runs (76 atoms): 1,841 to 3,720 s each on 16 vCPUs (AMD EPYC, Intel Xeon).", "rev-vdW-DF2 relaxations from a saddle's two sides in VASP, with the learned potential PET-MAD choosing the steps, 3 runs (76 atoms): 4,366 to 10,325 s each on 16 vCPUs (AMD EPYC, Intel Xeon).", "rev-vdW-DF2 band between two minima in VASP, with the learned potential PET-MAD choosing the steps (76 atoms): 12,344 s on 32 vCPUs (AMD EPYC).", "rev-vdW-DF2 relaxation of a molecule, and its single points in four functionals, in VASP, 2 runs (2 to 3 atoms): 132 to 209 s each on 16 vCPUs (AMD EPYC)."]}